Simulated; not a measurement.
{"formula": "Zr2TiNiPd3As4", "space_group": "Pm", "property": "Bader charges", "method": {"name": "r²SCAN, with Bader's analysis of the density", "program": "our DFT code", "known_error": "In our tests on over 100 crystals, our DFT code's and VASP's mean charges of an element differed by 0.01 e in the median, and by about 0.3 e at most, in perchlorates, where our DFT code's match a calculation with all the electrons."}, "notes": ["Sites are numbered by element in the order of the structure's list, and are given only where an element's atoms differ by 0.05 e or more.", "A Bader charge is not an oxidation state: in a salt it's usually smaller, and in an alloy it also counts how the atoms share the space.", "Our own script averages the atoms' charges, and gives any maximum of the density on a bond between two like atoms of a non-metal or metalloid to those atoms.", "Electrons between the atoms, as in an electride, count as an atom's unless the density has a maximum there."], "values": {"mean_charges_e": {"Zr": 1.67, "Ti": 1.45, "Ni": -0.15, "Pd": -0.44, "As": -0.83}, "charges_of_unlike_sites_e": {"Zr1": 1.62, "Zr2": 1.71, "Pd1": -0.44, "Pd2": -0.37, "Pd3": -0.52, "As1": -0.52, "As2": -0.86, "As3": -1.0, "As4": -0.92}, "mean_basin_volumes_Å3": {"Zr": 13.8, "Ti": 10.5, "Ni": 13.3, "Pd": 18.2, "As": 20.6}}, "structure": {"cell": {"a": 6.466, "b": 3.832, "c": 7.618, "beta": 91.82}, "sites": [["Zr", "1a", 0, 0, 0], ["Zr", "1b", 0.0768, 0.5, 0.3772], ["Ti", "1a", 0.5045, 0, 0.8785], ["Ni", "1b", 0.6877, 0.5, 0.1278], ["Pd", "1a", 0.397, 0, 0.2607], ["Pd", "1a", 0.8959, 0, 0.6227], ["Pd", "1b", 0.1778, 0.5, 0.7485], ["As", "1a", 0.3255, 0, 0.5775], ["As", "1a", 0.7832, 0, 0.3011], ["As", "1b", 0.3073, 0.5, 0.0614], ["As", "1b", 0.7612, 0.5, 0.8185]], "relaxed_in": "r²SCAN", "starting_structure": "a calculated one from the Open Quantum Materials Database"}, "ground_state": {"method": "r²SCAN", "program": "our DFT code", "energy_above_hull_meV_per_atom": 19, "magnetic_order": "none"}, "run_times": {"this_property": ["Our DFT code, r²SCAN single point with Bader charges (11 atoms, 480 k-points): 36 s on 16 vCPUs (AMD EPYC)."]}}